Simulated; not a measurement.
{"formula": "KGe3TaO9", "space_group": "P-6c2", "property": "lattice thermal conductivity", "of": {"temperature_K": 300}, "method": {"name": "the phonons' Boltzmann equation by relaxation times, with three-phonon and isotope scattering, and wave-like tunnelling between branches, on forces from r²SCAN", "program": "The DFT code and phono3py 4.13, with our own scripts for the force constants", "known_error": "In our tests near 300 K, some in PBEsol, crystals that were too anharmonic for this method or had imaginary modes came out at 0.3 to 4 times the measured value."}, "notes": ["An element's sites are numbered in the order in which the structure lists them.", "The values leave out spin–orbit coupling.", "The remaining notes are on the crystal's structure and ground state.", "In a wide-gap oxide of Ti, V, Nb, Ta, Mo or W, the gap in r²SCAN is typically 0 to 15% below the measured edge of absorption, by our tests."], "caution": "Some of these results are doubtful; see the notes after them.", "structure": {"cell": {"a": 6.99, "c": 10.215}, "sites": [["K", "2a", 0, 0, 0], ["Ge", "6k", 0.4485, 0.0429, 0.25], ["Ta", "2c", "1/3", "2/3", 0], ["O", "6k", 0.4013, 0.2676, 0.25], ["O", "12l", 0.1066, 0.429, 0.1099]], "relaxed_in": "r²SCAN", "starting_structure": "a measured one from the Crystallography Open Database"}, "values": {"conductivity_W_per_m_K": null}, "ground_state": {"method": "r²SCAN", "program": "dft", "energy_above_hull_meV_per_atom": 12, "magnetic_order": "none"}, "notes_on_the_results": {"notes": ["The conductivity isn't settled, since the fitted force constants give imaginary phonons, among them one of 10i cm⁻¹ at K (in the Brillouin zone of P-6c2), with 50% of its kinetic energy on O (39% on O2 and 11% on O1), 37% on K and 10% on Ge, so the crystal may be unstable at 0 K in this method, though the error from the fit or the k-points can be as large in a soft mode.", "With the imaginary modes simply left out, phono3py gives 1.1 W/(m K) at 300 K, as a mean over directions, with principal values from 0.87 to 1.7. That is by relaxation times and tunnelling, and without four-phonon scattering. It may be far off, and counts as no value. In our test in DFT, five real crystals with modes of up to 110i cm⁻¹ came out at 0.3 to 1.9 times their measured conductivities.", "In its harmonic spectrum, by frozen waves, a mode at Γ or on the zone's boundary is too soft, beside the calculation's noise, to be sure of its frequency or that it's real."]}, "run_times": {"this_property": ["Drawing of randomly displaced supercells: 2 s on 4 vCPUs (AMD EPYC).", "r²SCAN single point, 44 runs: from 6 s (84 atoms, 4 k-points) to 44 s (140 atoms, 6 k-points) on 16 vCPUs, summing to 12 min.", "r²SCAN single point, 10 runs: from 15 s (84 atoms, 1 k-point) to 25 s (84 atoms, 2 k-points) on 4 vCPUs (AMD EPYC), summing to 3.4 min.", "r²SCAN DFPT permittivity and Born charges with their ground state (28 atoms, 48 k-points, further k-points of its own for the field's response): 14 s on 16 vCPUs (AMD EPYC).", "phono3py, harmonic phonons, after a fit of force constants to given forces (28 atoms, 245 q-points): 76 s on 16 vCPUs (Intel Xeon).", "phono3py, phonon Boltzmann transport by relaxation times with three-phonon scattering, after a fit of force constants to given forces (28 atoms, 245 q-points): 2.6 min on 16 vCPUs (AMD EPYC).", "Together these used 4.6 vCPU-hours."]}}